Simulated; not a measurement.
{"formula": "YAg2BiSe4", "space_group": "P2/m", "property": "electric field gradients and quadrupole couplings", "method": {"name": "r²SCAN", "program": "dft", "known_error": "In our tests on 74 crystals, 83 quadrupole couplings of various elements lay typically 10% from the measured ones, and within 25% four times in five, though small ones can be far off."}, "notes": ["The gradients are for atoms at rest. Vzz is the tensor's principal value of largest size. A coupling is the size of eQVzz/h, for the isotope's tabulated quadrupole moment Q (Stone, IAEA, INDC(NDS)-0833, 2021, and for Bi arXiv:2503.19488). A site's number counts its element's sites in the structure's order. The gradients are calculated with harder PAW data than usual, which can change the gradients at elements other than Bi by about a tenth.", "Spin–orbit coupling is left out, which can move the gradients at and beside Bi. In our tests it moved some heavy elements' by next to nothing, and Bi's in Bi₂Se₃ by over half.", "The remaining notes are on the crystal's structure and ground state.", "r²SCAN puts Cu's and Ag's filled d levels too high, so such a compound's gap is typically 0.6 to 1.1 eV too narrow, and can close.", "With spin–orbit coupling a gap in r²SCAN is usually too narrow, so it needn't be nearer the real one than the gap without."], "caution": "Some of these results are doubtful; see the notes after them.", "values": {"sites": {"Ag1": {"Vzz_1e21_V_per_m2": 0.8, "asymmetry": 0.95}, "Ag2": {"Vzz_1e21_V_per_m2": 0.97, "asymmetry": 0.5}, "Y": {"Vzz_1e21_V_per_m2": 1.21, "asymmetry": 0.81}, "Bi": {"Vzz_1e21_V_per_m2": 2.85, "asymmetry": 0.79, "Vzz_axis": "at 47° to its shortest bond (to Se)", "isotope": "209Bi", "quadrupole_coupling_size_MHz": 29.1, "highest_NQR_line_MHz": 4.59}, "Se1": {"Vzz_1e21_V_per_m2": 13.4, "asymmetry": 0.13}, "Se2": {"Vzz_1e21_V_per_m2": -14.3, "asymmetry": 0.03}}}, "structure": {"cell": {"a": 6.96, "b": 4.157, "c": 7.239, "beta": 110.48}, "sites": [["Ag", "1a", 0, 0, 0], ["Ag", "1f", 0, 0.5, 0.5], ["Y", "1e", 0.5, 0.5, 0], ["Bi", "1g", 0.5, 0, 0.5], ["Se", "2m", 0.2512, 0, 0.7543], ["Se", "2n", 0.2436, 0.5, 0.2412]], "relaxed_in": "r²SCAN", "starting_structure": "a calculated one from the Alexandria database"}, "ground_state": {"method": "r²SCAN", "program": "dft", "energy_above_hull_meV_per_atom": 25, "magnetic_order": "none"}, "notes_on_the_results": {"notes": ["By Löwdin's projections, Bi's p orbital along the axis of Vzz holds 0.75 electrons, and the two across it 0.77 each on average. These counts move charge from anions to cations, so they compare only between sites with like neighbours, and to about 0.03 electron. In our tests an imbalance of under 0.2 electron followed the gradient poorly.", "Where the asymmetry is near 1, Vzz's sign and axis say little."]}, "run_times": {"this_property": ["r²SCAN single point with electric field gradients (8 atoms, 200 k-points, 800 eV cutoff): 48 s on 4 vCPUs (AMD EPYC).", "r²SCAN single point (8 atoms, 200 k-points): 27 s on 4 vCPUs (AMD EPYC).", "Together these used 5.0 vCPU-minutes."]}}